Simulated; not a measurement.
{"formula": "Sc2HfRh3", "space_group": "P4/mmm", "property": "Bader charges", "method": {"name": "r²SCAN, with Bader's analysis of the density", "program": "our DFT code", "known_error": "In our tests on over 100 crystals, our DFT code's and VASP's mean charges of an element differed by 0.01 e in the median, and by about 0.3 e at most, in perchlorates, where our DFT code's match a calculation with all the electrons."}, "notes": ["Sites are numbered by element in the order of the structure's list, and are given only where an element's atoms differ by 0.05 e or more.", "A Bader charge is not an oxidation state: in a salt it's usually smaller, and in an alloy it also counts how the atoms share the space.", "Our own script averages the atoms' charges, and gives any maximum of the density on a bond between two like atoms of a non-metal or metalloid to those atoms.", "Electrons between the atoms, as in an electride, count as an atom's unless the density has a maximum there.", "The values leave out spin–orbit coupling."], "structure": {"cell": {"a": 3.234, "c": 9.684}, "sites": [["Sc", "2g", 0, 0, 0.3367], ["Hf", "1a", 0, 0, 0], ["Rh", "1d", 0.5, 0.5, 0.5], ["Rh", "2h", 0.5, 0.5, 0.1621]], "relaxed_in": "r²SCAN", "starting_structure": "a calculated one from the Alexandria database"}, "values": {"mean_charges_e": {"Sc": 1.58, "Hf": 1.66, "Rh": -1.61}, "charges_of_unlike_sites_e": {"Rh1": -1.65, "Rh2": -1.59}, "mean_basin_volumes_Å3": {"Sc": 10.3, "Hf": 12.9, "Rh": 22.6}}, "ground_state": {"method": "r²SCAN", "program": "our DFT code", "energy_above_hull_meV_per_atom": 11, "magnetic_order": "none"}, "run_times": {"this_property": ["Our DFT code, r²SCAN single point with Bader charges (6 atoms, 864 k-points): 16 s on 4 vCPUs (AMD EPYC)."]}}